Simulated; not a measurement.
{"formula": "V3WCr2", "space_group": "P4/mmm", "property": "plasma frequency and Fermi velocity", "method": {"name": "r²SCAN", "program": "The DFT code and BoltzTraP2 26.3.1", "known_error": "In our tests on 28 metals, its plasma frequencies missed the measured ones by 13% in the median and were mostly too high, most of all in the magnets Fe and FeSn, at 1.7 and 2.6 times the measured."}, "notes": ["BoltzTraP2 interpolated the bands from 816 irreducible k-points. The sums over the Fermi surface are at 300 K, without spin–orbit coupling. The plasma frequency is Drude's, unscreened. All electrons are taken to have one mean free path λ, which isn't calculated. Correlations that make electrons heavier are left out.", "These are the figures of the magnetic order that is given, and can change much with that order.", "The remaining notes are on the crystal's structure and ground state.", "r²SCAN puts the magnetic metals Cr, Fe and Co too low in energy beside many of their compounds, so one that has been made can seem unstable, most of all where that element is among its competing phases.", "r²SCAN can give a metal moments that are too large, or that the real one lacks, and can choose the wrong order."], "values": {"plasma_frequency_eV": 5.21, "rms_fermi_velocity_1e5_m_per_s": 4.15, "resistivity_times_mean_free_path_1e-16_ohm_m2": 8.08, "lowest_plasma_frequency_eV": 3.12, "highest_plasma_frequency_eV": 5.98, "resistivity_times_mean_free_path_along_best_axis_1e-16_ohm_m2": 6.16, "resistivity_times_mean_free_path_along_worst_axis_1e-16_ohm_m2": 21.5}, "structure": {"cell": {"a": 2.988, "c": 8.959}, "sites": [["V", "1a", 0, 0, 0], ["V", "2g", 0, 0, 0.3239], ["W", "1d", 0.5, 0.5, 0.5], ["Cr", "2h", 0.5, 0.5, 0.163]], "relaxed_in": "r²SCAN", "starting_structure": "a calculated one from the Alexandria database"}, "ground_state": {"method": "r²SCAN", "program": "dft", "energy_above_hull_meV_per_atom": 42, "magnetic_order": "antiferromagnetic"}, "notes_on_the_results": {"notes": ["The plasma frequency is 5.98 eV in the ab plane and 3.12 along c, with a root mean square of 5.21. On their own k-mesh, these sums have 0.80 states per eV and atom at the Fermi level.", "The resistivity times λ is 6.16 × 10⁻¹⁶ Ω m² in the ab plane and 21.5 along c, with a harmonic mean of 8.08."]}, "run_times": {"this_property": ["r²SCAN single point with band energies, 8 runs (12 atoms, 576 k-points, spin-polarised): from 19 s (bands at 63 k-points) to 44 s (bands at 320 k-points) on 16 vCPUs, summing to 4.6 min.", "BoltzTraP2, band interpolation and Boltzmann transport, 4 runs (12 atoms, 26 bands): from 9 s (155 irreducible k-points) to 14 s (816 irreducible k-points) on 4 vCPUs (AMD EPYC), summing to 42 s.", "Together these used 77 vCPU-minutes."]}}